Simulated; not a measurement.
{"formula": "CaPd4P3", "space_group": "P4/mmm", "property": "electric field gradients and quadrupole couplings", "method": {"name": "r²SCAN", "program": "dft", "known_error": "In our tests on 74 crystals, 83 quadrupole couplings of various elements lay typically 10% from the measured ones, and within 25% four times in five, though small ones can be far off."}, "notes": ["The gradients are for atoms at rest. Vzz is the tensor's principal value of largest size. A coupling is the size of eQVzz/h, for the isotope's tabulated quadrupole moment Q (Stone, IAEA, INDC(NDS)-0833, 2021). A site's number counts its element's sites in the structure's order."], "caution": "Some of these results are doubtful; see the notes after them.", "values": {"sites": {"Ca": {"Vzz_1e21_V_per_m2": -0.6, "asymmetry": 0.0, "Vzz_axis": "along c", "isotope": "43Ca", "quadrupole_coupling_size_MHz": 0.59, "highest_NQR_line_MHz": 0.126}, "Pd": {"Vzz_1e21_V_per_m2": null}, "P1": {"Vzz_1e21_V_per_m2": 3.02, "asymmetry": 0.0}, "P2": {"Vzz_1e21_V_per_m2": 3.82, "asymmetry": 0.0}}}, "structure": {"cell": {"a": 4.115, "c": 7.63}, "sites": [["Ca", "1a", 0, 0, 0], ["Pd", "4i", 0, 0.5, 0.3154], ["P", "1b", 0, 0, 0.5], ["P", "2h", 0.5, 0.5, 0.1426]], "relaxed_in": "r²SCAN", "starting_structure": "a calculated one from the Alexandria database"}, "ground_state": {"method": "r²SCAN", "program": "dft", "energy_above_hull_meV_per_atom": 39, "magnetic_order": "none"}, "notes_on_the_results": {"notes": ["In 10²¹ V/m², Vzz comes out as −4.22 (asymmetry 0.95) at Pd. That isn't given as a value, since it's what is left of large parts that cancel, on which our codes have disagreed.", "At P1 and P2, a coarser mesh of k-points may change the gradient by up to a quarter, or by 0.04 × 10²¹ V/m² where it is small.", "Where the asymmetry is near 1, Vzz's sign and axis say little."]}, "run_times": {"this_property": ["r²SCAN single point with electric field gradients (8 atoms, 3,072 k-points): 12 s on 16 vCPUs (AMD EPYC).", "r²SCAN single point with electric field gradients (8 atoms, 1,440 k-points): 20 s on 4 vCPUs (AMD EPYC).", "Together these used 4.5 vCPU-minutes."]}}